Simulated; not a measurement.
{"formula": "PrRu4P12", "space_group": "Im-3", "property": "the elastic constants, and the bulk, shear and Young's moduli", "method": {"name": "small strains, starting from the crystal as relaxed in RPBE", "program": "our DFT code", "run_in": "RPBE", "as_run": ["Our DFT code strained the relaxed crystal, in RPBE."], "in_general": "The cell is strained slightly along each independent direction, its atoms are relaxed, and the elastic constants are read from the stresses, in the ground state's own method and magnetic order. The moduli are Hill's means for a dense polycrystal at 0 K. They say how a perfect crystal gives at first, and nothing of when it yields or breaks. Our DFT code, VASP or ABINIT gives the forces and stresses, and our own scripts fit the constants to them. Outside our DFT code they also relax the atoms, and they correct VASP's stress for its cutoff.", "caveats": ["Our PAW files hold the 4f electrons of Pr in the core, as those of a trivalent ion, so its 4f moments and levels are left out unless a method treats that shell by name."]}, "notes": ["Our DFT code strained the relaxed crystal, in RPBE."], "structure": {"cell": {"a": 8.145}, "sites": [["Pr", "2a", 0, 0, 0], ["Ru", "8c", 0.25, 0.25, 0.25], ["P", "24g", 0, 0.1439, 0.3578]], "relaxed_in": "RPBE", "starting_structure": "a calculated one from the Materials Project"}, "values": {"bulk_modulus_in_GPa": 156, "shear_modulus_in_GPa": 98, "Young's_modulus_in_GPa": 242}, "notes_on_the_results": {"notes": ["Elastic constants in GPa (atoms relaxed under strains of about 2%): C₁₁ = 281, C₁₂ = 93.0, C₄₄ = 100.", "A polycrystal, by Hill's mean: bulk modulus 156 GPa, shear modulus 97.7 GPa, Young's modulus 242 GPa, Poisson's ratio 0.24."]}, "run_times": {"this_calculation": ["Our DFT code, RPBE relaxation in a fixed cell for the elastic constants, 2 runs (17 atoms, 10×10×10 k-mesh, 5 steps): 67 s to 2.3 min each on 16 vCPUs."]}}